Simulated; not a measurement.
{"formula": "C12H13NO5", "space_group": "P2_1", "property": "electric field gradients and quadrupole couplings", "method": {"name": "r²SCAN+rVV10", "program": "dft", "known_error": "In our tests on 74 crystals, 83 quadrupole couplings of various elements lay typically 10% from the measured ones, and within 25% four times in five, though small ones can be far off."}, "notes": ["The gradients are for atoms at rest. Vzz is the tensor's principal value of largest size. A coupling is the size of eQVzz/h, for the isotope's tabulated quadrupole moment Q (Stone, IAEA, INDC(NDS)-0833, 2021). A site's number counts its element's sites in the structure's order.", "Our tests had no ²H, and no ¹⁴N in a molecule. Where water or a CH₃, NH₃ or NH₄ group turns, a measured coupling is an average, and can be far smaller.", "The remaining notes are on the crystal's structure and ground state.", "In a crystal of molecules, the gap in r²SCAN+rVV10 was typically 35 to 45% narrower than by G₀W₀ in our tests."], "caution": "Some of these results are doubtful; see the notes after them.", "values": {"sites": {"C1": {"Vzz_1e21_V_per_m2": 3.02, "asymmetry": 0.45}, "C2": {"Vzz_1e21_V_per_m2": 3.63, "asymmetry": 0.2}, "C3": {"Vzz_1e21_V_per_m2": 3.99, "asymmetry": 0.21}, "C4": {"Vzz_1e21_V_per_m2": 3.05, "asymmetry": 0.6}, "C5": {"Vzz_1e21_V_per_m2": 3.42, "asymmetry": 0.11}, "C6": {"Vzz_1e21_V_per_m2": 3.31, "asymmetry": 0.55}, "C7": {"Vzz_1e21_V_per_m2": 3.12, "asymmetry": 0.64}, "C8": {"Vzz_1e21_V_per_m2": 3.15, "asymmetry": 0.45}, "C9": {"Vzz_1e21_V_per_m2": 3.25, "asymmetry": 0.1}, "C10": {"Vzz_1e21_V_per_m2": 3.73, "asymmetry": 0.25}, "C11": {"Vzz_1e21_V_per_m2": -3.16, "asymmetry": 1.0}, "C12": {"Vzz_1e21_V_per_m2": 4.7, "asymmetry": 0.22}, "H1": {"Vzz_1e21_V_per_m2": 3.05, "asymmetry": 0.18, "isotope": "2H", "quadrupole_coupling_size_MHz": 0.211, "highest_NQR_line_MHz": 0.168}, "H2": {"Vzz_1e21_V_per_m2": 2.68, "asymmetry": 0.06, "isotope": "2H", "quadrupole_coupling_size_MHz": 0.185, "highest_NQR_line_MHz": 0.142}, "H3": {"Vzz_1e21_V_per_m2": 2.73, "asymmetry": 0.07, "isotope": "2H", "quadrupole_coupling_size_MHz": 0.188, "highest_NQR_line_MHz": 0.144}, "H4": {"Vzz_1e21_V_per_m2": 2.67, "asymmetry": 0.08, "isotope": "2H", "quadrupole_coupling_size_MHz": 0.184, "highest_NQR_line_MHz": 0.142}, "H5": {"Vzz_1e21_V_per_m2": 2.8, "asymmetry": 0.07, "isotope": "2H", "quadrupole_coupling_size_MHz": 0.194, "highest_NQR_line_MHz": 0.148}, "H6": {"Vzz_1e21_V_per_m2": 2.6, "asymmetry": 0.07, "isotope": "2H", "quadrupole_coupling_size_MHz": 0.18, "highest_NQR_line_MHz": 0.138}, "H7": {"Vzz_1e21_V_per_m2": 2.73, "asymmetry": 0.04, "isotope": "2H", "quadrupole_coupling_size_MHz": 0.189, "highest_NQR_line_MHz": 0.144}, "H8": {"Vzz_1e21_V_per_m2": 2.67, "asymmetry": 0.05, "isotope": "2H", "quadrupole_coupling_size_MHz": 0.184, "highest_NQR_line_MHz": 0.14}, "H9": {"Vzz_1e21_V_per_m2": 2.79, "asymmetry": 0.05, "isotope": "2H", "quadrupole_coupling_size_MHz": 0.193, "highest_NQR_line_MHz": 0.147}, "H10": {"Vzz_1e21_V_per_m2": 2.68, "asymmetry": 0.07, "isotope": "2H", "quadrupole_coupling_size_MHz": 0.185, "highest_NQR_line_MHz": 0.142}, "H11": {"Vzz_1e21_V_per_m2": 2.87, "asymmetry": 0.04, "isotope": "2H", "quadrupole_coupling_size_MHz": 0.198, "highest_NQR_line_MHz": 0.151}, "H12": {"Vzz_1e21_V_per_m2": 2.8, "asymmetry": 0.07, "isotope": "2H", "quadrupole_coupling_size_MHz": 0.193, "highest_NQR_line_MHz": 0.148}, "H13": {"Vzz_1e21_V_per_m2": 2.72, "asymmetry": 0.07, "isotope": "2H", "quadrupole_coupling_size_MHz": 0.188, "highest_NQR_line_MHz": 0.145}, "O1": {"Vzz_1e21_V_per_m2": 15.9, "asymmetry": 0.98, "isotope": "17O", "quadrupole_coupling_size_MHz": 9.84, "highest_NQR_line_MHz": 2.61}, "O2": {"Vzz_1e21_V_per_m2": -19.2, "asymmetry": 0.86, "isotope": "17O", "quadrupole_coupling_size_MHz": 11.9, "highest_NQR_line_MHz": 3.21}, "O3": {"Vzz_1e21_V_per_m2": -18.5, "asymmetry": 0.97, "isotope": "17O", "quadrupole_coupling_size_MHz": 11.5, "highest_NQR_line_MHz": 3.05}, "O4": {"Vzz_1e21_V_per_m2": -14.5, "asymmetry": 0.03, "isotope": "17O", "quadrupole_coupling_size_MHz": 8.98, "highest_NQR_line_MHz": 2.69}, "O5": {"Vzz_1e21_V_per_m2": 15.4, "asymmetry": 0.36, "isotope": "17O", "quadrupole_coupling_size_MHz": 9.55, "highest_NQR_line_MHz": 2.8}, "N": {"Vzz_1e21_V_per_m2": -9.47, "asymmetry": 0.34, "Vzz_axis": "at 59° to its shortest bond (to C)", "isotope": "14N", "quadrupole_coupling_size_MHz": 4.68, "highest_NQR_line_MHz": 3.91}}}, "structure": {"cell": {"a": 7.455, "b": 6.214, "c": 11.951, "beta": 98.1}, "sites": [["C", "2a", 0.0159, 0, 0.3417], ["C", "2a", 0.1092, 0.6449, 0.6002], ["C", "2a", 0.106, 0.3074, 0.6963], ["C", "2a", 0.167, 0.5131, 0.0206], ["C", "2a", 0.2407, 0.5644, 0.1306], ["C", "2a", 0.2555, 0.4907, 0.5677], ["C", "2a", 0.2692, 0.8269, 0.9505], ["C", "2a", 0.3326, 0.7591, 0.1491], ["C", "2a", 0.3506, 0.8909, 0.0568], ["C", "2a", 0.3754, 0.8221, 0.6469], ["C", "2a", 0.4009, 0.8264, 0.2673], ["C", "2a", 0.4352, 0.5968, 0.623], ["H", "2a", 0.0081, 0.6216, 0.8085], ["H", "2a", 0.0365, 0.7298, 0.5276], ["H", "2a", 0.0329, 0.1564, 0.7001], ["H", "2a", 0.1277, 0.9484, 0.405], ["H", "2a", 0.0939, 0.3633, 0.0021], ["H", "2a", 0.1848, 0.3426, 0.779], ["H", "2a", 0.2236, 0.4574, 0.2001], ["H", "2a", 0.2555, 0.4747, 0.4768], ["H", "2a", 0.2739, 0.9264, 0.8762], ["H", "2a", 0.3693, 0.9226, 0.5712], ["H", "2a", 0.4218, 0.0427, 0.0685], ["H", "2a", 0.4628, 0.8994, 0.7159], ["H", "2a", 0.4566, 0.0883, 0.4293], ["O", "2a", 0.0925, 0.0982, 0.2537], ["O", "2a", 0.2, 0.7951, 0.6789], ["O", "2a", 0.2225, 0.2838, 0.6118], ["O", "2a", 0.3637, 0.734, 0.3502], ["O", "2a", 0.4956, 0.5011, 0.7314], ["N", "2a", 0.1773, 0.6426, 0.9325]], "relaxed_in": "r²SCAN+rVV10", "starting_structure": "a measured one from the Crystallography Open Database"}, "ground_state": {"method": "r²SCAN+rVV10", "program": "dft", "energy_above_hull_meV_per_atom": 259, "magnetic_order": "none"}, "notes_on_the_results": {"notes": ["By Löwdin's projections, N's p orbital along the axis of Vzz holds 1.58 electrons, and the two across it 1.15 each on average. These counts move charge from anions to cations, so they compare only between sites with like neighbours, and to about 0.03 electron. In our tests such counts followed large changes of a gradient, but not always those of about 10%.", "Where the asymmetry is near 1, Vzz's sign and axis say little.", "The remaining notes are on the crystal's structure and ground state.", "Its volume ends 6% smaller than in the measured structure from which it began. The calculation leaves out thermal and zero-point expansion."]}, "run_times": {"this_property": ["r²SCAN+rVV10 single point with electric field gradients (62 atoms, 80 k-points): 35 s on 16 vCPUs (Intel Xeon).", "r²SCAN+rVV10 single point (62 atoms, 80 k-points): 52 s on 16 vCPUs (Intel Xeon).", "Together these used 23 vCPU-minutes."]}}